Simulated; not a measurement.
{"formula": "AgGaSe2", "space_group": "I-42d", "property": "point defect", "of": {"defect": "Se vacancy"}, "method": {"name": "HSE06 supercell at one k-point, with the atoms held where r²SCAN+rVV10 left them after a search in PBEsol, and corrected for its size", "program": "VASP 6.6.1, with our DFT code for the band gap and the permittivities, and pydefect 0.10.1 for the correction", "known_error": "Seven anion vacancies' levels were 0.5 eV from measured ones on average."}, "notes": ["VASP then ran HSE06 on six of the defect's structures and on the perfect cell, with the atoms held. Those are the states that were stable in r²SCAN or might become so, and the hybrid hasn't tested any other charge. The valence-band top is the perfect cell's highest level, moved by r²SCAN's step from its k-point to the true top, and the gap of 1.4 eV is HSE06's by our DFT code.", "Only the nearest neighbours are listed, so longer bonds may be left out.", "The remaining notes are on the crystal's structure and ground state.", "r²SCAN+rVV10 puts Cu's and Ag's filled d levels too high, so such a compound's gap is typically 0.6 to 1.1 eV too narrow, and can close."], "values": {"host_band_gap_eV": 1.44, "stable_charges": [2, 0, -1], "transition_levels": [{"charges": "+2/0", "above_valence_band_eV": 0.55, "below_conduction_band_eV": 0.88}, {"charges": "0/-1", "above_valence_band_eV": 1.19, "below_conduction_band_eV": 0.24}]}, "structure": {"cell": {"a": 5.989, "c": 10.916}, "sites": [["Ag", "4a", 0, 0, 0], ["Ga", "4b", 0, 0, 0.5], ["Se", "8d", 0.2813, 0.25, 0.125]], "relaxed_in": "r²SCAN+rVV10", "starting_structure": "a calculated one from the Open Quantum Materials Database"}, "ground_state": {"method": "r²SCAN+rVV10", "program": "our DFT code", "energy_above_hull_meV_per_atom": 0, "magnetic_order": "none"}, "notes_on_the_results": {"notes": ["Charges from +2 to −2 were calculated, in a supercell of 48 atoms whose images lie 10.9 Å apart. There, at one mean-value k-point, away from Γ, VASP relaxed 14 defect structures with PBEsol, and then, with r²SCAN+rVV10, the best at each charge that the defect held. A relaxation stops, often at its first step in the second functional, once it is predicted to gain under 4 meV more in the first or 8 meV in the second, and that gain is counted. One that runs out of steps may have up to 50 meV left. The size correction (after Kumagai and Oba) uses a static permittivity of 10.4. Of two sites it is on the one that is lowest at a charge of +2, by 0.02 eV in PBEsol. Its other charges were started only there, and on another site its levels may differ.", "As the Fermi level rises through the gap, the defect's charge goes from +2 to 0, then −1. (+2/0) lies 0.55 eV above the valence-band top and 0.88 eV below the conduction-band bottom. It takes more than one electron at once (negative U), and there the charge +1 lies 0.53 eV higher. (0/−1) lies 1.19 eV above the valence-band top and 0.24 eV below the conduction-band bottom.", "Counting from the valence-band top, the study from r²SCAN+rVV10's energies, in the same gap, has (+2/0) at 0.27 eV; (0/−1) at 1.08 eV.", "At a charge of +2, its 2 nearest Ga (at first 2.41 Å away) move about 0.8 Å outwards, and its 2 nearest Ag (at first 2.63 Å away) move about 0.65 Å outwards. At a charge of 0, one Ag atom nearby moves 1.3 Å towards the site, and then has 1 Ag at 2.70 Å, 2 Se at 2.79 to 2.89 Å and 2 Ga at 2.82 Å, while one other Ag atom moves 1.1 Å towards the site. At a charge of −1, with one unpaired electron and 49% of the atoms' spin on two Ga and one Se, one Ag atom nearby moves 1.3 Å towards the site, and then has 1 Ag at 2.70 Å, 2 Ga at 2.73 to 2.82 Å and 2 Se at 2.76 to 2.95 Å, while one other Ag atom moves 1.2 Å towards the site.", "The remaining notes are on the crystal's structure and ground state.", "The crystal's relaxation began in space group Cc with 8 atoms in the primitive cell, and ended within 0.03 Å of the higher symmetry of space group I-42d.", "An estimate puts this formula's other structure higher. It rests on a stored DFT result in our DFT code's r²SCAN+rVV10."]}, "run_times": {"this_property": ["Our DFT code, r²SCAN single point, 2 runs (8 atoms): 10 s (60 k-points) and 26 s (200 k-points) on 4 vCPUs (AMD EPYC).", "Our DFT code, r²SCAN single point with band energies (8 atoms, 120 k-points, bands at 172 k-points): 15 s on 16 vCPUs (AMD EPYC).", "Our DFT code, r²SCAN single point with band energies, 2 runs (8 atoms): 17 s (5×5×5 k-mesh, bands at 4 k-points) and 19 s (120 k-points, bands at 5 k-points) on 4 vCPUs (AMD EPYC).", "Our DFT code, HSE06 single point with band energies (8 atoms, 75 k-points, bands at 3 k-points): 1.8 min on 16 vCPUs (AMD EPYC).", "Our DFT code, r²SCAN DFPT Γ-point phonons, permittivity and Born charges with their ground state (8 atoms, 120 k-points, further k-points of its own for the field's response): 1.8 min on 16 vCPUs (AMD EPYC).", "pydefect, finite-size charge corrections, 24 runs: 2 to 3 s each on 4 vCPUs, summing to 57 s.", "Its runs, timed or not, include those on the perfect crystal, and the semilocal search for the defect's structures."]}}